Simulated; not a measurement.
{"formula": "CoScTe", "space_group": "F-43m", "property": "refractive index and optical absorption", "method": {"name": "r²SCAN by independent particles, moved to HSE06's gap, without excitons, local fields, phonons or spin–orbit coupling", "program": "dft", "known_error": "In our tests on 54 crystals with direct gaps over 1.2 eV, it missed the refractive index measured below the gap by 3% on average, while Abbe numbers were about a quarter too high, and absorption near the edge was often only half the measured."}, "notes": ["The onsets share the error of HSE06's gap. In our tests on eight compounds of Cr, Fe, Co or Ni without moments, HSE06's gap was always wider than the measured one, by 0.5 to 2.3 eV, about as much as it lay above plain r²SCAN's.", "Coordinates of k are in the reciprocal axes of the conventional cell.", "The remaining notes are on the crystal's structure and ground state.", "r²SCAN puts the magnetic metals Cr, Fe and Co too low in energy beside many of their compounds, so this crystal's energy above the hull may be too high."], "caution": "Some of these results are doubtful; see the notes after them.", "values": {"refractive_index_at_long_wavelengths": 3.89, "electronic_permittivity": 15.2, "refractive_index_at_589_nm": 5.0, "abbe_number": null, "onset_of_direct_absorption_at_1_per_μm_eV": 1.71, "onset_above_band_gap_eV": 0.42, "onset_of_direct_absorption_at_10_per_μm_eV": 1.78, "direct_absorption_at_589_nm_per_μm": 25, "efficiency_of_an_ideal_solar_cell_0.5_μm_thick_by_direct_absorption_percent": 20.0}, "structure": {"cell": {"a": 6.019}, "sites": [["Co", "4a", 0, 0, 0], ["Sc", "4c", 0.25, 0.25, 0.25], ["Te", "4d", 0.75, 0.75, 0.75]], "relaxed_in": "r²SCAN", "starting_structure": "a calculated one from the Materials Project"}, "ground_state": {"method": "r²SCAN", "program": "dft", "energy_above_hull_meV_per_atom": 148, "magnetic_order": "none"}, "notes_on_the_results": {"notes": ["Every transition is moved up by 0.31 eV, which makes the least direct gap 1.71 eV, as in HSE06. The band gap in HSE06 is 1.29 eV, and without phonons nothing is absorbed between the two.", "The transition across r²SCAN's least direct gap, at a point near k = (0.12, 0.05, 0), is allowed: its Kane energy 2|p|²/m is 1.06 eV, as a mean over polarisations. Another strong transition lies only 0.10 eV higher, and isn't counted.", "Up to 9 eV, the mean ε₂, smoothed by 0.1 eV, has peaks of 20 at 2.6 eV, 24 at 3.5 eV and 11 at 6.7 eV.", "Light of 589 nm lies above the direct gap, so the index there is the real part of a complex one, which we haven't tested and which can change fast with the wavelength. The index doesn't rise from 656 nm to 486, where it is 5.10 and 4.67, so it has no Abbe number.", "Sunlight (AM1.5G) offers 36.1 mA/cm² above the band gap of 1.29 eV, of which a film 500 nm thick on a mirror, with no reflection at its front, absorbs 22.2 by direct transitions. With only the radiative loss of a perfect absorber with that gap, a film's efficiency would be 20.0%. With so indirect a gap a real film also absorbs with a phonon's help, as silicon does, and could be far more efficient.", "Spin–orbit coupling, which is left out, narrows the least direct gap by 0.13 eV, and may move the onsets by as much.", "The remaining notes are on the crystal's structure and ground state.", "Without spin–orbit coupling, a narrow gap in r²SCAN of a compound of Sb, Te, Hg or Tl can be too wide as well as too narrow."]}, "run_times": {"this_property": ["HSE06 single point with band energies, 2 runs (3 atoms, 7×7×7 k-mesh): 9 s (bands at 3 k-points) and 10 s (bands at 1 k-point) on 16 vCPUs (Intel Xeon 6975P-C).", "r²SCAN single point with independent-particle optics (3 atoms, 7×7×7 k-mesh, 44 bands, k·p interpolation between the k-points): 17 s on 4 vCPUs (AMD EPYC).", "r²SCAN single point with independent-particle optics (3 atoms, 7×7×7 k-mesh, 1 k-point for the optics, 15 empty bands): 5 s on 4 vCPUs (AMD EPYC).", "Together these used 6.5 vCPU-minutes."]}}